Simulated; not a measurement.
{"series": "Knocking atoms off bare MgO(100), then modified (O replaced by 2 F: 12 in the cell, or 8.5 per nm²), along the normal", "what_changes": "the kicked atoms", "about": "These values are gathered from the members' own records, and the series may have further members that aren't given here. A pair of members is compared in the methods that have both. The methods disagree on it if two put it in opposite orders, each by more than any stated margin, and it's otherwise too close to tell if one is within that margin. Signs are counted likewise. A percentage is null where the mean size is within the margin. Agreement between methods doesn't show that they're right.", "quantities": [{"quantity": "the least kick that takes it off, in eV", "methods_and_checks": ["Molecular dynamics in r²SCAN in VASP, on few k-points, with each threshold found to within 3%. Where surfaces are compared, each has one site, chosen for its few bonds to the host, and beside a foreign atom if any is. It needn't be the easiest site. A group's atoms all get the same velocity, and the threshold for a recoil of just one of them could be quite different. A sample was searched again in other functionals. Three thresholds in r²SCAN were checked against electron-beam damage. A threshold's largest part is the energy to free an atom, which was checked by 24 elements' cohesive energies, without zero-point or spin–orbit terms. In r²SCAN those are a mean of 0.36 eV (6%) off, and the differences between elements 0.51 eV (25%), of which 94% have the right sign. The three thresholds meet the marks that were set beforehand, and those differences miss theirs, of 20%. Neither check has a surface of this sort, so it's unchecked."], "members": [{"member": "MgF from atom 41, with 5 bonds to F, Mg and O", "note": "MgF₂ leaves. After a weaker kick it comes back while moving fast sideways, and might then bounce off.", "r²SCAN": 9.38}, {"member": "MgF₄ from atom 41, with 7 bonds to Mg and O", "note": "MgF₂ leaves. Its own record lists doubts.", "r²SCAN": 10.9}]}, {"quantity": "the frozen removal energy, in eV", "methods_and_checks": ["In VASP, on few k-points. The energy to take the kicked atoms far away with every atom frozen, theirs and the slab's, as single points on the r²SCAN structure. The slab and the free atoms are each neutral, and each the lowest that a few starting spins led to. The other methods start from r²SCAN's electronic states, and only rVV10 has long-range dispersion. Nothing relaxes, so it's more than a desorption energy. It can't be measured."], "members": [{"member": "MgF from atom 41, with 5 bonds to F, Mg and O", "r²SCAN": 10.1, "r²SCAN+rVV10": 10.27, "PBEsol": 9.58, "RPBE": 8.58, "HSE06": 10.08}, {"member": "MgF₄ from atom 41, with 7 bonds to Mg and O", "note": "Its own record lists doubts.", "r²SCAN": 18.42, "r²SCAN+rVV10": 18.91, "PBEsol": 17.32, "RPBE": 15.92, "HSE06": 18.61}], "agreement": {"margin": 0.1, "all methods": {"on_each_member's_sign": {"agree": 2, "disagree": 0}, "on_each_pair's_order": {"agree": 1, "disagree": 0}}, "r²SCAN+rVV10 against r²SCAN": {"on_each_member's_sign": {"agree": 2, "disagree": 0}, "on_each_pair's_order": {"agree": 1, "disagree": 0}, "mean_difference": 0.33, "mean_absolute_difference_as_percent_of_the_mean_size": 2.3, "mean_absolute_difference_in_changes_between_members_as_percent_of_their_mean_size": 3.8}, "PBEsol against r²SCAN": {"on_each_member's_sign": {"agree": 2, "disagree": 0}, "on_each_pair's_order": {"agree": 1, "disagree": 0}, "mean_difference": -0.81, "mean_absolute_difference_as_percent_of_the_mean_size": 5.7, "mean_absolute_difference_in_changes_between_members_as_percent_of_their_mean_size": 7.0}, "RPBE against r²SCAN": {"on_each_member's_sign": {"agree": 2, "disagree": 0}, "on_each_pair's_order": {"agree": 1, "disagree": 0}, "mean_difference": -2.01, "mean_absolute_difference_as_percent_of_the_mean_size": 14.1, "mean_absolute_difference_in_changes_between_members_as_percent_of_their_mean_size": 11.8}, "HSE06 against r²SCAN": {"on_each_member's_sign": {"agree": 2, "disagree": 0}, "on_each_pair's_order": {"agree": 1, "disagree": 0}, "mean_difference": 0.085, "mean_absolute_difference_as_percent_of_the_mean_size": 0.7, "mean_absolute_difference_in_changes_between_members_as_percent_of_their_mean_size": 2.5}}}]}